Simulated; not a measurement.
{"formula": "C4H18B2P2", "space_group": "P2_1/c", "property": "spin–orbit splittings at the band edges", "method": {"name": "r²SCAN with spin–orbit coupling", "program": "dft", "known_error": "In our tests on 11 semiconductors with no atom heavier than tellurium, r²SCAN's split-off energies were typically 5% under the measured ones (in Carrier and Wei, arXiv:cond-mat/0403409), while its gaps are usually too narrow, and its spin splittings have had only one test against measurement (Sakano et al., arXiv:1205.3005)."}, "notes": ["The bands, and so the gap, were made self-consistent with spin–orbit coupling, with no atom moved.", "The crystal has an inversion, which with time reversal keeps every level twofold, so no band's spins are split.", "Coordinates of k are in the reciprocal axes of the conventional cell.", "The remaining notes are on the crystal's structure and ground state.", "In a crystal of molecules, the gap in r²SCAN+rVV10 was typically 35 to 45% narrower than by G₀W₀ in our tests."], "structure": {"cell": {"a": 6.254, "b": 7.477, "c": 11.593, "beta": 118.87}, "sites": [["C", "4e", 0.1522, 0.0219, 0.2954], ["C", "4e", 0.2802, 0.2276, 0.5317], ["H", "4e", 0.039, 0.5595, 0.8228], ["H", "4e", 0.0416, 0.1309, 0.232], ["H", "4e", 0.1627, 0.137, 0.5494], ["H", "4e", 0.22, 0.5583, 0.7412], ["H", "4e", 0.1737, 0.1577, 0.9748], ["H", "4e", 0.2308, 0.6756, 0.491], ["H", "4e", 0.3031, 0.677, 0.1525], ["H", "4e", 0.427, 0.2239, 0.1252], ["H", "4e", 0.5221, 0.6156, 0.6657], ["B", "4e", 0.3856, 0.7326, 0.5963], ["P", "4e", 0.407, 0.1177, 0.4398]], "relaxed_in": "r²SCAN+rVV10", "starting_structure": "a measured one from the Crystallography Open Database"}, "values": {"r²SCAN_gap_without_the_coupling_eV": 6.0, "r²SCAN_gap_with_the_coupling_eV": 6.0, "valence_top_at": "near k = (0.5, 0.42, 0)", "conduction_bottom_at": "near k = (0.46, 0, −0.5)", "valence_spin_splitting_meV": 0, "valence_spin_splitting_coefficient_α_eV_Å": 0, "conduction_spin_splitting_meV": 0, "conduction_spin_splitting_coefficient_α_eV_Å": 0}, "ground_state": {"method": "r²SCAN+rVV10", "program": "dft", "energy_above_hull_meV_per_atom": 86, "magnetic_order": "none"}, "notes_on_the_results": {"notes": ["Without the coupling, neither edge is a threefold level that lies clear of the other bands, so no split-off energy is given.", "The remaining notes are on the crystal's structure and ground state.", "Its volume ends 6% smaller than in the measured structure from which it began. The calculation leaves out thermal and zero-point expansion."]}, "run_times": {"this_property": ["r²SCAN single point, 2 runs (52 atoms): 10 s (24 k-points) and 15 s (80 k-points) on 16 vCPUs (Intel Xeon).", "r²SCAN single point with band energies, 3 runs (52 atoms, 24 k-points): from 10 s (bands at 40 k-points) to 17 s (bands at 74 k-points) on 16 vCPUs (Intel Xeon), summing to 38 s.", "r²SCAN+SOC single point with band energies (52 atoms, 24 k-points, with a search for the band edges over many further k-points): 18 s on 16 vCPUs (AMD EPYC).", "Together these used 22 vCPU-minutes."]}}